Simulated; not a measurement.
{"formula": "Sc3Mg3PdPt2", "space_group": "P-62m", "property": "electron–phonon coupling and superconductivity", "method": {"name": "Harmonic phonons and their coupling to the electrons by linear response in PBEsol, with spin–orbit coupling, and then the isotropic Eliashberg equations, with an assumed μ* of 0.13, the conventional value (arXiv:cond-mat/9604124), which we take at the phonons' root mean square energy", "program": "dft", "known_error": "In our tests on 11 heavy superconductors it gave 0.4 to 3.4 times the measured transition temperatures, and typically 0.8 times."}, "notes": ["The mesh of phonons stands for a supercell 11 Å wide. The electrons' smearing of 0.4 eV, with which the phonons were calculated, can hide a weak charge-density wave. For the sums over the Fermi surface, the phonons and their coupling were interpolated onto a much denser mesh.", "Spin fluctuations are left out, and if they are strong here they would lower the transition, or remove it.", "Our own script gets the gap at 0 K, which is Δ and not 2Δ, from the isotropic transition by Mitrović's fit, the coherence length from that gap, and the penetration depth from λ and the plasma energy, as means over directions for a crystal without defects.", "It's in PBEsol since we don't run r²SCAN's linear response with spin–orbit coupling."], "caution": "Some of these results are doubtful; see the notes after them.", "values": {"electron_phonon_coupling_lambda": 0.76, "lambda_by_the_element_that_moves": {"Sc": 0.27, "Mg": 0.08, "Pd": 0.11, "Pt": 0.31}, "three_lowest_branches_share_of_lambda_percent": 41, "most_strongly_coupled_share_of_the_zone_that_gives_half_of_lambda_percent": 37, "superconducting_temperature_K": 2.6, "superconducting_temperature_at_other_mu_star_K": {"0.10": 3.5, "0.16": 1.8}, "superconducting_temperature_anisotropic_K": 2.8, "superconducting_temperature_by_mcmillans_formula_K": 3.1, "superconducting_temperature_by_allen_and_dynes_formula_K": 3.2, "superconducting_gap_meV": 0.4, "gap_spread_percent": 29, "london_penetration_depth_nm": 93, "coherence_length_nm": 72, "sommerfeld_coefficient_with_phonon_enhancement_mJ_per_K2_per_mol_of_formula_units": 36, "states_of_both_spins_at_fermi_level_per_eV_per_atom": 0.97, "plasma_energy_eV": 2.8, "root_mean_square_fermi_speed_1e6_m_per_s": 0.24, "coupling_weighted_logarithmic_mean_phonon_energy_meV": 7.8, "coupling_weighted_root_mean_square_phonon_energy_meV": 14, "lambda_times_mean_square_phonon_energy_meV2": 150, "phonon_energy_below_which_half_of_lambda_lies_meV": 9.4, "highest_phonon_energy_meV": 41}, "structure": {"cell": {"a": 7.185, "c": 3.806}, "sites": [["Sc", "3f", 0.4131, 0, 0], ["Mg", "3g", 0.747, 0, 0.5], ["Pd", "1a", 0, 0, 0], ["Pt", "2d", "1/3", "2/3", 0.5]], "relaxed_in": "r²SCAN", "starting_structure": "a calculated one from the Open Quantum Materials Database"}, "ground_state": {"method": "r²SCAN", "program": "dft", "energy_above_hull_meV_per_atom": 14, "magnetic_order": "none"}, "notes_on_the_results": {"notes": ["The values aren't for the structure given, but for the one to which it relaxes again in PBEsol without spin–orbit coupling, where its volume is 1.9% smaller.", "The density of states is averaged over much less than 0.1 eV, and a mean over that range differs from it.", "The anisotropic transition temperature is from equations that let the gap vary over the Fermi surface, and follow the density of states away from the Fermi level. At a quarter of that temperature, the middle 90% of the states at the Fermi level have gaps of 0.39 to 0.52 meV, a spread of 29% of their mean.", "With an eighth of the points on the mesh for the Fermi surface, λ comes out 4% higher, and the transition within 0.1 K. The full mesh's density of states is within 3% of the converged one. The phonons' own mesh wasn't refined. At q = (0, 0, 0.5) and q = (0.5, 0, 0.5) in the reciprocal axes of the cell that is given, where a distortion would double the primitive cell, the phonons are merely interpolated, so an instability there could be missed."]}, "run_times": {"this_property": ["PBEsol single point, 2 runs (9 atoms): 10 s (96 k-points) and 21 s (637 k-points) on 4 vCPUs (Intel Xeon).", "PBEsol relaxation (9 atoms, 270 k-points, 6 steps): 25 s on 4 vCPUs (Intel Xeon).", "PBEsol+SOC DFPT electron–phonon coupling with its ground state, Boltzmann resistivity and Eliashberg equations (9 atoms, 324 k-points, 12-point q-mesh, 6,144-point fine k- and q-mesh): 31 min on 60 vCPUs (Intel Xeon).", "Together these used 31 vCPU-hours."]}}